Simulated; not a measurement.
{"material": "Fm-3m YSb(100) on Pmmn Cu₃Sn(021)", "family": "joints between two conductors", "design": {"substrate": "Cu3Sn", "film": "YSb", "fit": 1}, "method": "One abrupt interface between two stoichiometric slabs in vacuum, at 0 K, with the film strained to the substrate. Indices are on the axes of each space group's standard setting. Each crystal was relaxed beforehand in r²SCAN+rVV10 in VASP. The learned potential PET-MAD ranked its faces and endings, and with D3 chose the arrangement, and but for magnetic metals and some other magnets set the film's thinning and inner displacements and each slab's far face, which DFT holds as they are. r²SCAN+rVV10 in our DFT code (PAW, 480 eV, dipole correction) relaxed up to 6 Å on each side of the interface, and the same atoms of each slab alone, for up to three pairs of endings. The values are those of the pair with the highest work of separation less the cost of its two cuts, which is the potential's less what the bare slabs gain in DFT.", "check_against_measurements": {"summary": "The works were compared with published values for 30 pairs. The 6 pairs of solid elements, whose values rest on estimated surface energies, were 0.27 J/m² off (root mean square), but the 24 of a metal on a carbide, nitride or boride, mostly measured as liquid drops and then raised by 28% (the median by which the solid metals' calculated surface energies exceed their liquids' measured surface tensions), were 1.3 J/m² too high on average, and their differences hardly beat predicting none (1.15 against 1.26 J/m²). The work functions of 41 faces, nearly all of elements, were 0.31 eV off, and 0.11 eV too low on average. Works between other compounds, and the distance, are unchecked. About a fifth of the library was added after this comparison: most of its magnets, ordered alloys and semimetals, every crystal of over 24 atoms, and those with Pr, Nd or a noble gas.", "properties": {"work of separation": {"bar": "missed, with an error in a change of 1.18 J/m², against a bar of 0.45 and 1.44 for predicting no change", "least_change_taken_as_resolved": "1.45 J/m²"}, "contact potential": {"bar": "missed, with an error in a change of 0.41 eV, against a bar of 0.30 and 0.82 for predicting no change", "least_change_taken_as_resolved": "0.45 eV"}}}, "warnings": ["Nothing tests whether the two crystals would react, or whether this interface could be grown. Other faces, endings or oxygen contents can give very different values."], "caution": "Some of these results are doubtful; see the notes after them.", "substrate": {"formula": "Cu3Sn", "space_group": "Pmmn", "lattice_lengths_A": [4.282, 5.459, 4.757], "face": "(021)", "cells_in_the_ending": 1, "outer_planes_before_relaxing": "Cu₃Sn, Cu₃Sn at 0.9 Å, Cu₃Sn at 2.4 Å", "bare_work_function_eV": 4.54}, "film": {"formula": "YSb", "space_group": "Fm-3m", "lattice_lengths_A": [6.192, 6.192, 6.192], "face": "(100)", "cells_in_the_ending": 1, "outer_planes_before_relaxing": "YSb, YSb at 3.1 Å", "note": "The lattice lengths are the unstrained crystal's, and the bare levels the strained film's.", "bare_work_function_eV": 4.08}, "fit": "5 cells of YSb(100) on 2 of Cu₃Sn(021), with [011] along [100], in 93.9 Å² and 120 atoms; the film is strained by +0.2% and −2.2% in the plane and +0.4% along its normal", "values": {"work_of_separation_J_per_m2": 1.37, "shortest_distance_across_A": 2.58, "contact_potential_eV": -0.47}, "standard_errors": {}, "definitions": {"work_of_separation_J_per_m2": "The energy to part the interface into two relaxed slabs, with the film still strained.", "shortest_distance_across_A": "The shortest distance between an atom of the substrate and one of the film.", "contact_potential_eV": "The film's work function less the substrate's, on the bare faces that join."}, "search": ["the learned potential PET-MAD, with D3's dispersion, relaxed 32 placings, and has a work of separation of 1.61 J/m² for this one", "Cu₃Sn ends, before relaxing and in one cell of its face, in Cu₃Sn, Cu₃Sn at 0.9 Å, Cu₃Sn at 2.4 Å", "YSb ends, before relaxing and in one cell of its face, in YSb, YSb at 3.1 Å"], "other_endings": [], "bonding": "shortest distance across 2.58 Å (Sb–Cu, the film's atom first); contacts within 1.17 times their covalent radii and 0.7 Å of both atoms' shortest: Sb–Cu 6.4 per nm² at 2.58–2.84 Å, Sb–Sn 1.1 per nm² at 2.80 Å, Y–Cu 12.8 per nm² at 2.99–3.61 Å, Y–Sn 4.3 per nm² at 3.17–3.67 Å", "structure": {"cell_A": [[4.282, 0.0, 0.0], [0.0, 21.937, 0.0], [0.0, 0.0, 35.84]], "symbols": "Cu Cu Sn Cu Cu Sn Cu Cu Cu Cu Sn Cu Cu Sn Cu Cu Cu Cu Sn Cu Cu Sn Cu Cu Cu Cu Sn Cu Cu Sn Cu Cu Cu Cu Sn Cu Cu Sn Cu Cu Cu Cu Sn Cu Cu Sn Cu Cu Cu Cu Sn Cu Cu Sn Cu Cu Cu Cu Sn Cu Cu Sn Cu Cu Cu Cu Sn Cu Cu Sn Cu Cu Cu Cu Sn Cu Cu Sn Cu Cu Y Sb Y Sb Y Sb Y Sb Y Sb Y Sb Y Sb Y Sb Y Sb Y Sb Y Sb Y Sb Y Sb Y Sb Y Sb Y Sb Y Sb Y Sb Y Sb Y Sb", "substrate_atoms": 80, "positions_from_the_learned_potential_A": [[4.28, 10.46, 7.16], [4.28, 7.54, 7.25], [4.28, 4.82, 6.9], [4.28, 2.13, 7.24], [2.14, 0.82, 7.75], [2.14, 9.0, 7.47], [2.14, 6.27, 7.76], [2.14, 3.38, 7.8], [4.28, 6.27, 9.33], [4.28, 3.5, 9.41], [4.28, 0.73, 9.44], [4.28, 8.93, 9.4], [2.14, 7.66, 10.01], [2.14, 4.89, 10.09], [2.14, 2.19, 10.13], [2.14, 10.16, 10.13], [4.28, 2.24, 11.65], [0.0, 10.27, 11.69], [0.0, 7.55, 11.7], [0.0, 4.8, 11.72], [2.14, 3.5, 12.45], [2.14, 0.73, 12.42], [2.14, 8.96, 12.43], [2.14, 6.11, 12.53], [0.0, 9.05, 13.95], [4.28, 6.17, 14.05], [0.0, 3.44, 14.08], [0.0, 0.68, 14.04], [2.15, 10.31, 14.71], [2.15, 7.61, 14.86], [2.14, 4.91, 14.75], [2.14, 1.9, 14.86], [0.0, 5.01, 16.36], [0.0, 1.95, 16.39], [0.01, 10.29, 16.35], [0.01, 7.5, 16.64], [2.14, 6.21, 17.14], [2.15, 3.47, 17.06], [2.14, 0.66, 17.13], [2.15, 8.95, 17.16], [4.28, 21.43, 7.16], [4.28, 18.51, 7.25], [4.28, 15.79, 6.9], [4.28, 13.1, 7.24], [2.14, 11.79, 7.75], [2.14, 19.97, 7.47], [2.14, 17.24, 7.76], [2.14, 14.35, 7.8], [4.28, 17.24, 9.33], [4.28, 14.47, 9.41], [4.28, 11.7, 9.44], [4.28, 19.9, 9.4], [2.14, 18.62, 10.01], [2.14, 15.86, 10.09], [2.14, 13.16, 10.13], [2.14, 21.13, 10.13], [4.28, 13.2, 11.65], [0.0, 21.24, 11.69], [0.0, 18.52, 11.7], [0.0, 15.77, 11.72], [2.14, 14.47, 12.43], [2.14, 11.71, 12.41], [2.14, 19.96, 12.4], [2.14, 17.05, 12.52], [4.28, 20.04, 13.94], [4.28, 17.12, 14.03], [4.28, 14.41, 14.06], [0.0, 11.64, 14.03], [2.14, 21.28, 14.77], [2.14, 18.57, 14.75], [2.14, 15.87, 14.78], [2.14, 12.88, 14.87], [0.0, 15.94, 16.37], [4.28, 13.01, 16.37], [4.28, 21.2, 16.43], [4.28, 18.47, 16.36], [2.15, 17.22, 17.1], [2.14, 14.45, 17.06], [2.15, 11.63, 17.12], [2.14, 19.73, 17.17], [2.14, 16.56, 28.67], [0.0, 18.75, 28.94], [0.0, 18.75, 25.76], [2.14, 16.56, 25.68], [2.15, 16.59, 22.64], [0.0, 18.78, 22.54], [4.27, 18.72, 19.28], [2.12, 16.57, 19.63], [2.14, 12.17, 28.67], [0.0, 14.37, 28.94], [0.0, 14.36, 25.76], [2.14, 12.17, 25.68], [2.15, 12.16, 22.65], [0.0, 14.37, 22.64], [4.26, 14.34, 19.53], [2.12, 12.14, 19.66], [2.14, 7.79, 28.67], [0.0, 9.98, 28.94], [0.0, 9.98, 25.76], [2.14, 7.78, 25.68], [2.14, 7.77, 22.59], [0.0, 9.96, 22.6], [4.26, 9.98, 19.46], [2.12, 7.71, 19.42], [2.14, 3.4, 28.67], [0.0, 5.59, 28.94], [0.0, 5.59, 25.76], [2.14, 3.4, 25.68], [2.15, 3.41, 22.77], [0.0, 5.6, 22.59], [4.26, 5.52, 19.37], [2.12, 3.41, 19.87], [2.14, 20.95, 28.67], [0.0, 1.2, 28.94], [0.0, 1.2, 25.76], [2.14, 20.95, 25.68], [2.14, 20.96, 22.59], [0.0, 1.21, 22.61], [4.26, 1.29, 19.45], [2.12, 21.03, 19.45]], "relaxed_positions_A": [[4.28, 10.46, 7.16], [4.28, 7.54, 7.25], [4.28, 4.82, 6.9], [4.28, 2.13, 7.24], [2.14, 0.82, 7.75], [2.14, 9.0, 7.47], [2.14, 6.27, 7.76], [2.14, 3.38, 7.8], [4.28, 6.27, 9.33], [4.28, 3.5, 9.41], [4.28, 0.73, 9.44], [4.28, 8.93, 9.4], [2.14, 7.66, 10.01], [2.14, 4.89, 10.09], [2.14, 2.19, 10.13], [2.14, 10.16, 10.13], [4.28, 2.24, 11.65], [0.0, 10.27, 11.69], [0.0, 7.55, 11.7], [0.0, 4.8, 11.72], [2.14, 3.5, 12.42], [2.14, 0.73, 12.41], [2.14, 8.97, 12.41], [2.14, 6.1, 12.52], [-0.0, 9.05, 13.96], [4.28, 6.16, 14.05], [-0.0, 3.45, 14.1], [-0.0, 0.67, 14.03], [2.14, 10.3, 14.72], [2.14, 7.6, 14.84], [2.14, 4.9, 14.76], [2.14, 1.91, 14.88], [-0.0, 5.01, 16.37], [-0.0, 1.94, 16.4], [-0.0, 10.27, 16.37], [-0.0, 7.49, 16.59], [2.14, 6.24, 17.16], [2.14, 3.47, 17.1], [2.14, 0.65, 17.14], [2.14, 8.9, 17.19], [4.28, 21.43, 7.16], [4.28, 18.51, 7.25], [4.28, 15.79, 6.9], [4.28, 13.1, 7.24], [2.14, 11.79, 7.75], [2.14, 19.97, 7.47], [2.14, 17.24, 7.76], [2.14, 14.35, 7.8], [4.28, 17.24, 9.33], [4.28, 14.47, 9.41], [4.28, 11.7, 9.44], [4.28, 19.9, 9.4], [2.14, 18.62, 10.01], [2.14, 15.86, 10.09], [2.14, 13.16, 10.13], [2.14, 21.13, 10.13], [4.28, 13.2, 11.65], [0.0, 21.24, 11.69], [0.0, 18.52, 11.7], [0.0, 15.77, 11.72], [2.14, 14.47, 12.43], [2.14, 11.71, 12.42], [2.14, 19.97, 12.4], [2.14, 17.04, 12.53], [4.28, 20.03, 13.95], [4.28, 17.11, 14.06], [4.28, 14.39, 14.09], [-0.0, 11.62, 14.05], [2.14, 21.3, 14.76], [2.14, 18.58, 14.77], [2.14, 15.87, 14.8], [2.14, 12.84, 14.91], [-0.0, 15.93, 16.39], [4.28, 12.99, 16.4], [4.28, 21.2, 16.44], [4.28, 18.47, 16.38], [2.14, 17.24, 17.13], [2.14, 14.44, 17.09], [2.14, 11.62, 17.16], [2.14, 19.76, 17.19], [2.13, 16.55, 28.76], [-0.01, 18.74, 29.02], [-0.0, 18.74, 25.85], [2.14, 16.54, 25.76], [2.14, 16.57, 22.7], [-0.0, 18.76, 22.62], [4.28, 18.7, 19.36], [2.14, 16.54, 19.65], [2.13, 12.16, 28.76], [-0.01, 14.35, 29.02], [-0.0, 14.35, 25.85], [2.14, 12.16, 25.76], [2.14, 12.14, 22.72], [-0.0, 14.36, 22.73], [4.28, 14.33, 19.62], [2.14, 12.13, 19.71], [2.13, 7.77, 28.76], [-0.01, 9.96, 29.02], [-0.0, 9.96, 25.85], [2.14, 7.77, 25.76], [2.14, 7.76, 22.67], [-0.0, 9.94, 22.68], [4.28, 9.97, 19.52], [2.14, 7.71, 19.48], [2.13, 3.38, 28.76], [-0.01, 5.58, 29.02], [-0.0, 5.57, 25.85], [2.14, 3.38, 25.76], [2.14, 3.39, 22.82], [-0.0, 5.59, 22.68], [4.28, 5.52, 19.45], [2.14, 3.39, 19.89], [2.13, 20.93, 28.76], [-0.01, 1.19, 29.02], [-0.0, 1.19, 25.85], [2.14, 20.93, 25.76], [2.14, 20.93, 22.67], [-0.0, 1.18, 22.69], [4.28, 1.26, 19.52], [2.14, 21.0, 19.49]], "largest_force_eV_per_A": 0.022}, "notes_on_the_results": {"warnings": ["YSb has few states at its Fermi level, which its faces, strain or doping can therefore move, and it's calculated without spin–orbit coupling."]}, "run_times": ["structure search with the learned potential PET-MAD and D3 (120 atoms): 235 s on 16 vCPUs (AMD EPYC).", "r²SCAN+rVV10 relaxation of a slab in our DFT code, 3 runs (40 to 120 atoms): 29 to 778 s each on 16 vCPUs (AMD EPYC, Intel Xeon).", "r²SCAN+rVV10 single point of a slab in our DFT code, 2 runs (80 to 120 atoms): 174 to 423 s each on 60 vCPUs (AMD EPYC).", "r²SCAN+rVV10 single point of a slab in our DFT code (40 atoms): 48 s on 16 vCPUs (AMD EPYC)."]}